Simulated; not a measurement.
{"formula": "Sc3ZrTi2N6", "space_group": "C2/m", "property": "Bader charges", "method": {"name": "r²SCAN, with Bader's analysis of the density", "program": "our DFT code", "known_error": "In our tests on over 100 crystals, our DFT code's and VASP's mean charges of an element differed by 0.01 e in the median, and by about 0.3 e at most, in perchlorates, where our DFT code's match a calculation with all the electrons."}, "notes": ["A Bader charge is not an oxidation state: in a salt it's usually smaller, and in an alloy it also counts how the atoms share the space.", "Our own script averages the atoms' charges, and gives any maximum of the density on a bond between two like atoms of a non-metal or metalloid to those atoms.", "Electrons between the atoms, as in an electride, count as an atom's unless the density has a maximum there."], "values": {"mean_charges_e": {"Sc": 1.79, "Zr": 2.15, "Ti": 1.88, "N": -1.88}, "mean_basin_volumes_Å3": {"Sc": 8.6, "Zr": 10.6, "Ti": 8.1, "N": 12.8}}, "structure": {"cell": {"a": 5.405, "b": 9.357, "c": 5.433, "beta": 109.37}, "sites": [["Sc", "2a", 0, 0, 0], ["Sc", "4g", 0, 0.3323, 0], ["Zr", "2d", 0, 0.5, 0.5], ["Ti", "4h", 0, 0.1661, 0.5], ["N", "4i", 0.2393, 0, 0.7409], ["N", "8j", 0.2491, 0.1704, 0.2582]], "relaxed_in": "r²SCAN", "starting_structure": "a calculated one from the Alexandria database"}, "ground_state": {"method": "r²SCAN", "program": "our DFT code", "energy_above_hull_meV_per_atom": 33, "magnetic_order": "none"}, "run_times": {"this_property": ["Our DFT code, r²SCAN single point with Bader charges (12 atoms, 9×9×9 k-mesh): 16 s on 16 vCPUs (AMD EPYC)."]}}